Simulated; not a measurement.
{"material": "amorphous Nd₀.₆Sc₀.₄O₁.₀₉N₀.₂₇ on GaN", "family": "amorphous insulators on GaN and silicon carbide", "design": {"channel": "GaN", "host": "Nd", "guest": "Sc", "share": 0.4, "nitrogen": 0.2}, "what": "one periodic stack of amorphous Nd₀.₆Sc₀.₄O₁.₀₉N₀.₂₇ and GaN(0001), with two interfaces", "formula": "Ga120Nd27Sc18H18N135O54", "method": "Quenched from the melt with the learned potential PET-MAD, and partly relaxed in r²SCAN (our DFT code) with the channel's inner planes held. The barriers use this stack's line-up, HSE06 edges for the channel, and dielectric-dependent PBE0 edges for the vibrating glass. The channel is two mirrored halves, whose backs are capped with hydrogen and face each other across a gap.", "check_against_measurements": {"summary": "Barriers for holes were compared with 18 photoemission values from three groups, mostly of simple oxides on GaN. A change of insulator within one group's values was 0.63 eV off, against 1.03 eV for predicting no change, but among the metal oxides alone it was hardly better than predicting no change. Barriers for electrons failed the same check (1.6 eV off, no better than no change), and oxynitrides, the interface's own dipole and the other properties are unchecked.", "properties": {"barrier for holes": {"bar": "missed, with an error in a change of 0.63 eV, where 0.5 was allowed and predicting no change gives 1.03", "least_change_taken_as_resolved": "0.65 eV"}}, "failed": {"barrier for electrons": "an error in a change of 1.63 eV, against a bar of 0.50 and 1.60 for predicting no change"}}, "known_limit": "Against 12 measured cases on GaN and SiC, ten of this method's conduction edges were within about 0.8 eV, as often high as low. MgO's was about 3 eV too low, and that of an oxide of Al and Ti 1.5 eV too high. So a change in the barrier for electrons between insulators was no better than predicting none. Where our DFT code holds a lanthanide's 4f shell in the core, it uses pslibrary's PAW files with an added f projector. That projector was set by agreement with VASP, so a repeat in VASP isn't wholly independent.", "caveats": ["The learned potential treated Nd as La. DFT has Nd with its 4f shell in the core, so the edges leave out any 4f levels.", "By our own rule, a cell is partly crystallised if its cations' strongest Bragg peak is over half a perfect crystal's. Glassy ones have 0.15 to 0.4 of it, and some lie between.", "The hybrid's gaps of these glasses can miss those of real films by about 2 eV either way. Silica's is 9.9 eV against a measured 8.9 (Afanas'ev and Stesmans, 2000), and MgO's barriers on GaN are 2.3 eV for holes and 0.1 for electrons, against a measured 1.2 and 2.8 (Supardan and colleagues, 2019)."], "quench_ps": 13.8, "partly_crystallised": false, "strongest_bragg_peak_of_the_cations": 0.272, "barriers_ev": {"electrons": 1.921, "holes": -1.422}, "r2scan_gap_at_one_k_point_ev": 0.169, "largest_force_left_ev_angstrom": 0.237, "structure_from_learned_potential": {"lattice_angstrom": [[9.567, 5.524, 0.0], [-9.567, 5.524, 0.0], [0.0, 0.0, 47.812]], "sites_fractional": [["Ga", 0.0042, 0.4968, 0.5869], ["Ga", 0.1614, 0.8318, 0.5883], ["Ga", 0.9994, 0.003, 0.5781], ["Ga", 0.1584, 0.3248, 0.5881], ["Ga", 0.3349, 0.6662, 0.5792], ["Ga", 0.3398, 0.1677, 0.5902], ["Ga", 0.4965, 0.5054, 0.5892], ["Ga", 0.684, 0.8331, 0.5876], ["Ga", 0.4939, 0.995, 0.5913], ["Ga", 0.666, 0.3333, 0.5785], ["Ga", 0.8254, 0.6534, 0.5858], ["Ga", 0.8325, 0.1751, 0.587], ["N", 0.1679, 0.6698, 0.5733], ["N", 0.3309, 0.997, 0.5754], ["N", 0.1736, 0.1661, 0.5735], ["N", 0.3261, 0.4934, 0.5736], ["N", 0.5087, 0.8338, 0.5761], ["N", 0.4997, 0.3389, 0.5743], ["N", 0.6643, 0.6624, 0.5727], ["N", 0.8337, 0.0084, 0.5724], ["N", 0.6574, 0.1602, 0.5737], ["N", 0.8384, 0.4956, 0.5717], ["N", 0.9931, 0.8294, 0.5735], ["N", 1.0, 0.332, 0.5723], ["Ga", 0.165, 0.6671, 0.5317], ["Ga", 0.3334, 0.0001, 0.5338], ["Ga", 0.1701, 0.169, 0.5319], ["Ga", 0.3325, 0.4971, 0.532], ["Ga", 0.5033, 0.8361, 0.5326], ["Ga", 0.4978, 0.3342, 0.5322], ["Ga", 0.6658, 0.6658, 0.5323], ["Ga", 0.8315, 0.0012, 0.5312], ["Ga", 0.6654, 0.1638, 0.5319], ["Ga", 0.8356, 0.5009, 0.5309], ["Ga", 0.9995, 0.8313, 0.5316], ["Ga", 0.0002, 0.3332, 0.5322], ["N", 0.0, 0.5, 0.5191], ["N", 0.1667, 0.8333, 0.5191], ["N", 0.0, 0.0, 0.5191], ["N", 0.1667, 0.3333, 0.5191], ["N", 0.3333, 0.6667, 0.5191], ["N", 0.3333, 0.1667, 0.5191], ["N", 0.5, 0.5, 0.5191], ["N", 0.6667, 0.8333, 0.5191], ["N", 0.5, 0.0, 0.5191], ["N", 0.6667, 0.3333, 0.5191], ["N", 0.8333, 0.6667, 0.5191], ["N", 0.8333, 0.1667, 0.5191], ["Ga", 0.0, 0.5, 0.4782], ["Ga", 0.1667, 0.8333, 0.4782], ["Ga", 0.0, 0.0, 0.4782], ["Ga", 0.1667, 0.3333, 0.4782], ["Ga", 0.3333, 0.6667, 0.4782], ["Ga", 0.3333, 0.1667, 0.4782], ["Ga", 0.5, 0.5, 0.4782], ["Ga", 0.6667, 0.8333, 0.4782], ["Ga", 0.5, 0.0, 0.4782], ["Ga", 0.6667, 0.3333, 0.4782], ["Ga", 0.8333, 0.6667, 0.4782], ["Ga", 0.8333, 0.1667, 0.4782], ["N", 0.1667, 0.6667, 0.4648], ["N", 0.3333, 1.0, 0.4648], ["N", 0.1667, 0.1667, 0.4648], ["N", 0.3333, 0.5, 0.4648], ["N", 0.5, 0.8333, 0.4648], ["N", 0.5, 0.3333, 0.4648], ["N", 0.6667, 0.6667, 0.4648], ["N", 0.8333, 1.0, 0.4648], ["N", 0.6667, 0.1667, 0.4648], ["N", 0.8333, 0.5, 0.4648], ["N", 0.0, 0.8333, 0.4648], ["N", 1.0, 0.3333, 0.4648], ["Ga", 0.1667, 0.6667, 0.4239], ["Ga", 0.3333, 1.0, 0.4239], ["Ga", 0.1667, 0.1667, 0.4239], ["Ga", 0.3333, 0.5, 0.4239], ["Ga", 0.5, 0.8333, 0.4239], ["Ga", 0.5, 0.3333, 0.4239], ["Ga", 0.6667, 0.6667, 0.4239], ["Ga", 0.8333, 1.0, 0.4239], ["Ga", 0.6667, 0.1667, 0.4239], ["Ga", 0.8333, 0.5, 0.4239], ["Ga", 0.0, 0.8333, 0.4239], ["Ga", 1.0, 0.3333, 0.4239], ["N", 0.0, 0.5, 0.4105], ["N", 0.1667, 0.8333, 0.4105], ["N", 0.0, 0.0, 0.4105], ["N", 0.1667, 0.3333, 0.4105], ["N", 0.3333, 0.6667, 0.4105], ["N", 0.3333, 0.1667, 0.4105], ["N", 0.5, 0.5, 0.4105], ["N", 0.6667, 0.8333, 0.4105], ["N", 0.5, 0.0, 0.4105], ["N", 0.6667, 0.3333, 0.4105], ["N", 0.8333, 0.6667, 0.4105], ["N", 0.8333, 0.1667, 0.4105], ["Ga", 0.0, 0.5, 0.3695], ["Ga", 0.1667, 0.8333, 0.3695], ["Ga", 0.0, 0.0, 0.3695], ["Ga", 0.1667, 0.3333, 0.3695], ["Ga", 0.3333, 0.6667, 0.3695], ["Ga", 0.3333, 0.1667, 0.3695], ["Ga", 0.5, 0.5, 0.3695], ["Ga", 0.6667, 0.8333, 0.3695], ["Ga", 0.5, 0.0, 0.3695], ["Ga", 0.6667, 0.3333, 0.3695], ["Ga", 0.8333, 0.6667, 0.3695], ["Ga", 0.8333, 0.1667, 0.3695], ["N", 0.1667, 0.6667, 0.3562], ["N", 0.3333, 1.0, 0.3562], ["N", 0.1667, 0.1667, 0.3562], ["N", 0.3333, 0.5, 0.3562], ["N", 0.5, 0.8333, 0.3562], ["N", 0.5, 0.3333, 0.3562], ["N", 0.6667, 0.6667, 0.3562], ["N", 0.8333, 1.0, 0.3562], ["N", 0.6667, 0.1667, 0.3562], ["N", 0.8333, 0.5, 0.3562], ["N", 0.0, 0.8333, 0.3562], ["N", 1.0, 0.3333, 0.3562], ["H", 0.3333, 1.0, 0.3348], ["H", 0.1667, 0.1667, 0.3348], ["H", 0.3333, 0.5, 0.3348], ["H", 0.5, 0.8333, 0.3348], ["H", 0.6667, 0.6667, 0.3348], ["H", 0.6667, 0.1667, 0.3348], ["H", 0.8333, 0.5, 0.3348], ["H", 0.0, 0.8333, 0.3348], ["H", 1.0, 0.3333, 0.3348], ["Ga", 0.0064, 0.5068, 0.0099], ["Ga", 0.1662, 0.8371, 0.9986], ["Ga", 0.002, 0.0153, 0.0021], ["Ga", 0.1481, 0.3092, 0.0059], ["Ga", 0.3352, 0.6612, 0.9956], ["Ga", 0.3472, 0.1831, 0.9999], ["Ga", 0.4969, 0.4891, 0.0042], ["Ga", 0.6737, 0.8364, 0.9987], ["Ga", 0.5, 0.9967, 0.9943], ["Ga", 0.6809, 0.3314, 0.9977], ["Ga", 0.8257, 0.6637, 0.996], ["Ga", 0.8495, 0.1648, 0.0013], ["N", 0.1752, 0.6741, 0.0131], ["N", 0.3373, 0.0049, 0.0109], ["N", 0.1771, 0.1614, 0.0172], ["N", 0.3254, 0.4882, 0.0119], ["N", 0.5001, 0.8292, 0.0107], ["N", 0.5192, 0.3363, 0.0147], ["N", 0.6617, 0.6636, 0.0124], ["N", 0.8296, 0.994, 0.0165], ["N", 0.6735, 0.161, 0.0109], ["N", 0.8369, 0.5042, 0.0131], ["N", 0.9954, 0.8356, 0.0104], ["N", 0.9987, 0.3387, 0.0172], ["Ga", 0.1712, 0.6709, 0.055], ["Ga", 0.3348, 0.0013, 0.0529], ["Ga", 0.1682, 0.1647, 0.0566], ["Ga", 0.3327, 0.5003, 0.0544], ["Ga", 0.5009, 0.8341, 0.0525], ["Ga", 0.5019, 0.3324, 0.0552], ["Ga", 0.6674, 0.6681, 0.0541], ["Ga", 0.8322, 0.9986, 0.0559], ["Ga", 0.6665, 0.1648, 0.0529], ["Ga", 0.8302, 0.5001, 0.0548], ["Ga", 0.9992, 0.8334, 0.0531], ["Ga", 0.9988, 0.3322, 0.0574], ["N", 0.0, 0.5, 0.0677], ["N", 0.1667, 0.8333, 0.0677], ["N", 0.0, 0.0, 0.0677], ["N", 0.1667, 0.3333, 0.0677], ["N", 0.3333, 0.6667, 0.0677], ["N", 0.3333, 0.1667, 0.0677], ["N", 0.5, 0.5, 0.0677], ["N", 0.6667, 0.8333, 0.0677], ["N", 0.5, 0.0, 0.0677], ["N", 0.6667, 0.3333, 0.0677], ["N", 0.8333, 0.6667, 0.0677], ["N", 0.8333, 0.1667, 0.0677], ["Ga", 0.0, 0.5, 0.1086], ["Ga", 0.1667, 0.8333, 0.1086], ["Ga", 0.0, 0.0, 0.1086], ["Ga", 0.1667, 0.3333, 0.1086], ["Ga", 0.3333, 0.6667, 0.1086], ["Ga", 0.3333, 0.1667, 0.1086], ["Ga", 0.5, 0.5, 0.1086], ["Ga", 0.6667, 0.8333, 0.1086], ["Ga", 0.5, 0.0, 0.1086], ["Ga", 0.6667, 0.3333, 0.1086], ["Ga", 0.8333, 0.6667, 0.1086], ["Ga", 0.8333, 0.1667, 0.1086], ["N", 0.1667, 0.6667, 0.122], ["N", 0.3333, 1.0, 0.122], ["N", 0.1667, 0.1667, 0.122], ["N", 0.3333, 0.5, 0.122], ["N", 0.5, 0.8333, 0.122], ["N", 0.5, 0.3333, 0.122], ["N", 0.6667, 0.6667, 0.122], ["N", 0.8333, 1.0, 0.122], ["N", 0.6667, 0.1667, 0.122], ["N", 0.8333, 0.5, 0.122], ["N", 0.0, 0.8333, 0.122], ["N", 1.0, 0.3333, 0.122], ["Ga", 0.1667, 0.6667, 0.163], ["Ga", 0.3333, 1.0, 0.163], ["Ga", 0.1667, 0.1667, 0.163], ["Ga", 0.3333, 0.5, 0.163], ["Ga", 0.5, 0.8333, 0.163], ["Ga", 0.5, 0.3333, 0.163], ["Ga", 0.6667, 0.6667, 0.163], ["Ga", 0.8333, 1.0, 0.163], ["Ga", 0.6667, 0.1667, 0.163], ["Ga", 0.8333, 0.5, 0.163], ["Ga", 0.0, 0.8333, 0.163], ["Ga", 1.0, 0.3333, 0.163], ["N", 0.0, 0.5, 0.1763], ["N", 0.1667, 0.8333, 0.1763], ["N", 0.0, 0.0, 0.1763], ["N", 0.1667, 0.3333, 0.1763], ["N", 0.3333, 0.6667, 0.1763], ["N", 0.3333, 0.1667, 0.1763], ["N", 0.5, 0.5, 0.1763], ["N", 0.6667, 0.8333, 0.1763], ["N", 0.5, 0.0, 0.1763], ["N", 0.6667, 0.3333, 0.1763], ["N", 0.8333, 0.6667, 0.1763], ["N", 0.8333, 0.1667, 0.1763], ["Ga", 0.0, 0.5, 0.2173], ["Ga", 0.1667, 0.8333, 0.2173], ["Ga", 0.0, 0.0, 0.2173], ["Ga", 0.1667, 0.3333, 0.2173], ["Ga", 0.3333, 0.6667, 0.2173], ["Ga", 0.3333, 0.1667, 0.2173], ["Ga", 0.5, 0.5, 0.2173], ["Ga", 0.6667, 0.8333, 0.2173], ["Ga", 0.5, 0.0, 0.2173], ["Ga", 0.6667, 0.3333, 0.2173], ["Ga", 0.8333, 0.6667, 0.2173], ["Ga", 0.8333, 0.1667, 0.2173], ["N", 0.1667, 0.6667, 0.2307], ["N", 0.3333, 1.0, 0.2307], ["N", 0.1667, 0.1667, 0.2307], ["N", 0.3333, 0.5, 0.2307], ["N", 0.5, 0.8333, 0.2307], ["N", 0.5, 0.3333, 0.2307], ["N", 0.6667, 0.6667, 0.2307], ["N", 0.8333, 1.0, 0.2307], ["N", 0.6667, 0.1667, 0.2307], ["N", 0.8333, 0.5, 0.2307], ["N", 0.0, 0.8333, 0.2307], ["N", 1.0, 0.3333, 0.2307], ["H", 0.3333, 1.0, 0.252], ["H", 0.1667, 0.1667, 0.252], ["H", 0.3333, 0.5, 0.252], ["H", 0.5, 0.8333, 0.252], ["H", 0.6667, 0.6667, 0.252], ["H", 0.6667, 0.1667, 0.252], ["H", 0.8333, 0.5, 0.252], ["H", 0.0, 0.8333, 0.252], ["H", 1.0, 0.3333, 0.252], ["O", 0.4021, 0.1705, 0.6855], ["O", 0.5875, 0.7692, 0.6689], ["O", 0.9062, 0.1396, 0.6772], ["N", 0.722, 0.7454, 0.7258], ["O", 0.3657, 0.6347, 0.7093], ["Nd", 0.6024, 0.2678, 0.6587], ["O", 0.8502, 0.5286, 0.844], ["Sc", 0.189, 0.4169, 0.8302], ["O", 0.8624, 0.6651, 0.7793], ["O", 0.2575, 0.5191, 0.7937], ["O", 0.2974, 0.2489, 0.7656], ["O", 0.1818, 0.691, 0.6682], ["O", 0.4595, 0.8818, 0.837], ["Sc", 0.6948, 0.4367, 0.7777], ["O", 0.1751, 0.415, 0.6737], ["O", 0.3855, 0.5573, 0.8458], ["Sc", 0.0299, 0.9056, 0.8849], ["Sc", 0.9794, 0.6091, 0.6515], ["Sc", 0.6388, 0.1638, 0.9326], ["O", 0.3415, 0.8997, 0.7132], ["O", 0.6132, 0.3676, 0.74], ["O", 0.925, 0.9549, 0.8575], ["N", 0.7868, 0.6193, 0.9578], ["Nd", 0.3347, 0.1703, 0.8046], ["O", 0.6068, 0.0752, 0.7486], ["Nd", 0.9203, 0.9407, 0.7026], ["O", 0.0999, 0.4824, 0.8593], ["Sc", 0.3057, 0.7909, 0.9385], ["Nd", 0.233, 0.3821, 0.9471], ["O", 0.4732, 0.3288, 0.8485], ["Nd", 0.6752, 0.898, 0.8547], ["O", 0.6306, 0.1046, 0.6865], ["O", 0.1134, 0.8134, 0.6256], ["N", 0.5558, 0.5118, 0.788], ["O", 0.5561, 0.2393, 0.9053], ["N", 0.3662, 0.2706, 0.9637], ["Sc", 0.674, 0.646, 0.6499], ["Nd", 0.2577, 0.2521, 0.6616], ["O", 0.117, 0.0275, 0.7305], ["O", 0.6083, 0.2666, 0.8053], ["O", 0.0583, 0.0117, 0.7933], ["Sc", 0.9912, 0.3245, 0.6514], ["N", 0.8636, 0.0483, 0.743], ["Nd", 0.9421, 0.2575, 0.8817], ["Sc", 0.6046, 0.8801, 0.931], ["N", 0.2413, 0.0459, 0.8904], ["O", 0.0934, 0.795, 0.8556], ["O", 0.713, 0.3301, 0.9593], ["Sc", 0.0749, 0.1518, 0.7559], ["Sc", 0.308, 0.2513, 0.8753], ["O", 0.1666, 0.6921, 0.9051], ["O", 0.1256, 0.2825, 0.6248], ["Nd", 0.2845, 0.9371, 0.6664], ["Sc", 0.917, 0.079, 0.9397], ["Nd", 0.3864, 0.6057, 0.8915], ["O", 0.5012, 0.7562, 0.7646], ["O", 0.1546, 0.8181, 0.9594], ["Sc", 0.9908, 0.0926, 0.8221], ["Sc", 0.0554, 0.435, 0.7753], ["O", 0.9133, 0.7017, 0.9027], ["O", 0.8475, 0.3624, 0.7674], ["Nd", 0.673, 0.3124, 0.8569], ["N", 0.7554, 0.077, 0.9175], ["N", 0.4843, 0.9862, 0.9544], ["N", 0.6209, 0.7225, 0.9093], ["N", 0.3143, 0.6319, 0.9564], ["O", 0.3144, 0.971, 0.7814], ["O", 0.7759, 0.8536, 0.6221], ["O", 0.485, 0.5487, 0.6257], ["O", 0.3801, 0.193, 0.6275], ["Nd", 0.5385, 0.8593, 0.7198], ["O", 0.9924, 0.9549, 0.9261], ["Nd", 0.9544, 0.5753, 0.9379], ["Sc", 0.528, 0.5204, 0.8289], ["O", 0.8957, 0.4287, 0.6755], ["Nd", 0.3512, 0.7736, 0.7934], ["Nd", 0.2483, 0.0561, 0.9382], ["O", 0.9995, 0.2702, 0.8047], ["Nd", 0.8999, 0.7399, 0.8256], ["N", 0.1004, 0.3556, 0.7419], ["Nd", 0.0908, 0.8286, 0.7564], ["Nd", 0.3262, 0.9009, 0.8713], ["Nd", 0.1352, 0.5795, 0.7135], ["Nd", 0.3833, 0.4874, 0.7548], ["O", 0.8103, 0.6087, 0.6227], ["O", 0.1505, 0.6514, 0.7643], ["N", 0.1779, 0.2339, 0.8428], ["Nd", 0.3518, 0.6206, 0.6589], ["O", 0.4444, 0.8456, 0.9037], ["Sc", 0.9642, 0.8635, 0.6376], ["N", 0.3657, 0.3955, 0.9082], ["O", 0.0282, 0.4972, 0.6244], ["O", 0.4851, 0.9802, 0.6297], ["Sc", 0.8016, 0.7651, 0.93], ["Nd", 0.6966, 0.9977, 0.6518], ["Nd", 0.5693, 0.4246, 0.9313], ["O", 0.062, 0.2393, 0.9177], ["O", 0.7519, 0.1534, 0.8505], ["Nd", 0.4342, 0.1257, 0.7339], ["O", 0.688, 0.7024, 0.8383], ["N", 0.0113, 0.1767, 0.9769], ["Nd", 0.7325, 0.1484, 0.7921], ["N", 0.8779, 0.7396, 0.6693], ["O", 0.817, 0.2007, 0.6243], ["O", 0.8808, 0.4213, 0.8986], ["O", 0.6061, 0.467, 0.6714], ["O", 0.1078, 0.0178, 0.6615], ["Nd", 0.7639, 0.5706, 0.7115], ["Sc", 0.0085, 0.5921, 0.8731], ["Nd", 0.835, 0.2179, 0.7214], ["O", 0.7746, 0.9702, 0.8108], ["O", 0.7427, 0.881, 0.9613], ["O", 0.0035, 0.6902, 0.7189], ["Nd", 0.7305, 0.794, 0.7719]]}, "structure_after_r2scan": {"lattice_angstrom": [[9.567, 5.524, 0.0], [-9.567, 5.524, 0.0], [0.0, 0.0, 47.812]], "sites_fractional": [["Ga", 0.005, 0.4991, 0.5877], ["Ga", 0.1595, 0.8352, 0.5891], ["Ga", 0.9966, 0.0033, 0.5808], ["Ga", 0.1563, 0.3222, 0.5884], ["Ga", 0.3361, 0.6664, 0.5817], ["Ga", 0.3425, 0.1721, 0.5897], ["Ga", 0.4971, 0.5107, 0.59], ["Ga", 0.6842, 0.8366, 0.5883], ["Ga", 0.4931, 0.9962, 0.5914], ["Ga", 0.6687, 0.3403, 0.5818], ["Ga", 0.8227, 0.6525, 0.5881], ["Ga", 0.8319, 0.1778, 0.5875], ["N", 0.1703, 0.6735, 0.5742], ["N", 0.3305, 0.9989, 0.5752], ["N", 0.1724, 0.1643, 0.5733], ["N", 0.3243, 0.493, 0.5737], ["N", 0.5085, 0.8353, 0.5757], ["N", 0.5021, 0.3444, 0.5742], ["N", 0.6655, 0.666, 0.5731], ["N", 0.8336, 0.0114, 0.5723], ["N", 0.6564, 0.1646, 0.5741], ["N", 0.8407, 0.4992, 0.5719], ["N", 0.9897, 0.8287, 0.5738], ["N", 0.0003, 0.3343, 0.5725], ["Ga", 0.1658, 0.6676, 0.5327], ["Ga", 0.3332, 0.0, 0.5341], ["Ga", 0.1693, 0.1679, 0.5325], ["Ga", 0.3321, 0.4974, 0.5327], ["Ga", 0.503, 0.8357, 0.5333], ["Ga", 0.4991, 0.3352, 0.5329], ["Ga", 0.6663, 0.6661, 0.533], ["Ga", 0.832, 0.0016, 0.5319], ["Ga", 0.6649, 0.1651, 0.5329], ["Ga", 0.8354, 0.5007, 0.5318], ["Ga", 0.9984, 0.8312, 0.5326], ["Ga", 0.0002, 0.3335, 0.5327], ["N", 0.0, 0.5, 0.5191], ["N", 0.1667, 0.8333, 0.5191], ["N", 0.0, 0.0, 0.5191], ["N", 0.1667, 0.3333, 0.5191], ["N", 0.3333, 0.6667, 0.5191], ["N", 0.3333, 0.1667, 0.5191], ["N", 0.5, 0.5, 0.5191], ["N", 0.6667, 0.8333, 0.5191], ["N", 0.5, 0.0, 0.5191], ["N", 0.6667, 0.3333, 0.5191], ["N", 0.8333, 0.6667, 0.5191], ["N", 0.8333, 0.1667, 0.5191], ["Ga", 0.0, 0.5, 0.4782], ["Ga", 0.1667, 0.8333, 0.4782], ["Ga", 0.0, 0.0, 0.4782], ["Ga", 0.1667, 0.3333, 0.4782], ["Ga", 0.3333, 0.6667, 0.4782], ["Ga", 0.3333, 0.1667, 0.4782], ["Ga", 0.5, 0.5, 0.4782], ["Ga", 0.6667, 0.8333, 0.4782], ["Ga", 0.5, 0.0, 0.4782], ["Ga", 0.6667, 0.3333, 0.4782], ["Ga", 0.8333, 0.6667, 0.4782], ["Ga", 0.8333, 0.1667, 0.4782], ["N", 0.1667, 0.6667, 0.4648], ["N", 0.3333, 1.0, 0.4648], ["N", 0.1667, 0.1667, 0.4648], ["N", 0.3333, 0.5, 0.4648], ["N", 0.5, 0.8333, 0.4648], ["N", 0.5, 0.3333, 0.4648], ["N", 0.6667, 0.6667, 0.4648], ["N", 0.8333, 1.0, 0.4648], ["N", 0.6667, 0.1667, 0.4648], ["N", 0.8333, 0.5, 0.4648], ["N", 0.0, 0.8333, 0.4648], ["N", 1.0, 0.3333, 0.4648], ["Ga", 0.1667, 0.6667, 0.4239], ["Ga", 0.3333, 1.0, 0.4239], ["Ga", 0.1667, 0.1667, 0.4239], ["Ga", 0.3333, 0.5, 0.4239], ["Ga", 0.5, 0.8333, 0.4239], ["Ga", 0.5, 0.3333, 0.4239], ["Ga", 0.6667, 0.6667, 0.4239], ["Ga", 0.8333, 1.0, 0.4239], ["Ga", 0.6667, 0.1667, 0.4239], ["Ga", 0.8333, 0.5, 0.4239], ["Ga", 0.0, 0.8333, 0.4239], ["Ga", 1.0, 0.3333, 0.4239], ["N", 0.0, 0.5, 0.4105], ["N", 0.1667, 0.8333, 0.4105], ["N", 0.0, 0.0, 0.4105], ["N", 0.1667, 0.3333, 0.4105], ["N", 0.3333, 0.6667, 0.4105], ["N", 0.3333, 0.1667, 0.4105], ["N", 0.5, 0.5, 0.4105], ["N", 0.6667, 0.8333, 0.4105], ["N", 0.5, 0.0, 0.4105], ["N", 0.6667, 0.3333, 0.4105], ["N", 0.8333, 0.6667, 0.4105], ["N", 0.8333, 0.1667, 0.4105], ["Ga", 0.0, 0.5, 0.3695], ["Ga", 0.1667, 0.8333, 0.3695], ["Ga", 0.0, 0.0, 0.3695], ["Ga", 0.1667, 0.3333, 0.3695], ["Ga", 0.3333, 0.6667, 0.3695], ["Ga", 0.3333, 0.1667, 0.3695], ["Ga", 0.5, 0.5, 0.3695], ["Ga", 0.6667, 0.8333, 0.3695], ["Ga", 0.5, 0.0, 0.3695], ["Ga", 0.6667, 0.3333, 0.3695], ["Ga", 0.8333, 0.6667, 0.3695], ["Ga", 0.8333, 0.1667, 0.3695], ["N", 0.1667, 0.6667, 0.3562], ["N", 0.3333, 1.0, 0.3562], ["N", 0.1667, 0.1667, 0.3562], ["N", 0.3333, 0.5, 0.3562], ["N", 0.5, 0.8333, 0.3562], ["N", 0.5, 0.3333, 0.3562], ["N", 0.6667, 0.6667, 0.3562], ["N", 0.8333, 1.0, 0.3562], ["N", 0.6667, 0.1667, 0.3562], ["N", 0.8333, 0.5, 0.3562], ["N", 0.0, 0.8333, 0.3562], ["N", 1.0, 0.3333, 0.3562], ["H", 0.3333, 1.0, 0.3348], ["H", 0.1667, 0.1667, 0.3348], ["H", 0.3333, 0.5, 0.3348], ["H", 0.5, 0.8333, 0.3348], ["H", 0.6667, 0.6667, 0.3348], ["H", 0.6667, 0.1667, 0.3348], ["H", 0.8333, 0.5, 0.3348], ["H", 0.0, 0.8333, 0.3348], ["H", 1.0, 0.3333, 0.3348], ["Ga", 0.0054, 0.5071, 0.0091], ["Ga", 0.1641, 0.8375, 0.9983], ["Ga", 0.9998, 0.016, 0.0013], ["Ga", 0.1485, 0.3107, 0.0041], ["Ga", 0.3311, 0.6592, 0.9955], ["Ga", 0.3454, 0.1834, 0.9988], ["Ga", 0.4977, 0.4894, 0.0023], ["Ga", 0.6704, 0.8368, 0.9982], ["Ga", 0.498, 0.9965, 0.993], ["Ga", 0.6796, 0.3316, 0.9971], ["Ga", 0.8202, 0.6623, 0.9955], ["Ga", 0.8493, 0.1655, 0.0007], ["N", 0.173, 0.6749, 0.0133], ["N", 0.3358, 0.0053, 0.0107], ["N", 0.1757, 0.1623, 0.0167], ["N", 0.326, 0.4879, 0.0118], ["N", 0.4973, 0.8292, 0.0105], ["N", 0.5175, 0.3357, 0.0142], ["N", 0.6594, 0.6648, 0.0126], ["N", 0.8279, 0.9942, 0.0161], ["N", 0.6728, 0.1613, 0.0106], ["N", 0.8357, 0.5041, 0.0129], ["N", 0.9928, 0.8354, 0.0103], ["N", 0.9992, 0.3397, 0.0167], ["Ga", 0.1709, 0.6709, 0.0547], ["Ga", 0.3348, 0.0016, 0.0523], ["Ga", 0.1681, 0.1649, 0.0559], ["Ga", 0.3327, 0.4997, 0.0537], ["Ga", 0.5005, 0.8341, 0.052], ["Ga", 0.502, 0.3327, 0.0546], ["Ga", 0.6665, 0.668, 0.0537], ["Ga", 0.832, 0.9985, 0.0555], ["Ga", 0.6663, 0.1646, 0.0523], ["Ga", 0.8302, 0.5002, 0.0544], ["Ga", 0.9986, 0.8336, 0.0526], ["Ga", 0.999, 0.3323, 0.0568], ["N", 0.0, 0.5, 0.0677], ["N", 0.1667, 0.8333, 0.0677], ["N", 0.0, 0.0, 0.0677], ["N", 0.1667, 0.3333, 0.0677], ["N", 0.3333, 0.6667, 0.0677], ["N", 0.3333, 0.1667, 0.0677], ["N", 0.5, 0.5, 0.0677], ["N", 0.6667, 0.8333, 0.0677], ["N", 0.5, 0.0, 0.0677], ["N", 0.6667, 0.3333, 0.0677], ["N", 0.8333, 0.6667, 0.0677], ["N", 0.8333, 0.1667, 0.0677], ["Ga", 0.0, 0.5, 0.1086], ["Ga", 0.1667, 0.8333, 0.1086], ["Ga", 0.0, 0.0, 0.1086], ["Ga", 0.1667, 0.3333, 0.1086], ["Ga", 0.3333, 0.6667, 0.1086], ["Ga", 0.3333, 0.1667, 0.1086], ["Ga", 0.5, 0.5, 0.1086], ["Ga", 0.6667, 0.8333, 0.1086], ["Ga", 0.5, 0.0, 0.1086], ["Ga", 0.6667, 0.3333, 0.1086], ["Ga", 0.8333, 0.6667, 0.1086], ["Ga", 0.8333, 0.1667, 0.1086], ["N", 0.1667, 0.6667, 0.122], ["N", 0.3333, 1.0, 0.122], ["N", 0.1667, 0.1667, 0.122], ["N", 0.3333, 0.5, 0.122], ["N", 0.5, 0.8333, 0.122], ["N", 0.5, 0.3333, 0.122], ["N", 0.6667, 0.6667, 0.122], ["N", 0.8333, 1.0, 0.122], ["N", 0.6667, 0.1667, 0.122], ["N", 0.8333, 0.5, 0.122], ["N", 0.0, 0.8333, 0.122], ["N", 1.0, 0.3333, 0.122], ["Ga", 0.1667, 0.6667, 0.163], ["Ga", 0.3333, 1.0, 0.163], ["Ga", 0.1667, 0.1667, 0.163], ["Ga", 0.3333, 0.5, 0.163], ["Ga", 0.5, 0.8333, 0.163], ["Ga", 0.5, 0.3333, 0.163], ["Ga", 0.6667, 0.6667, 0.163], ["Ga", 0.8333, 1.0, 0.163], ["Ga", 0.6667, 0.1667, 0.163], ["Ga", 0.8333, 0.5, 0.163], ["Ga", 0.0, 0.8333, 0.163], ["Ga", 1.0, 0.3333, 0.163], ["N", 0.0, 0.5, 0.1763], ["N", 0.1667, 0.8333, 0.1763], ["N", 0.0, 0.0, 0.1763], ["N", 0.1667, 0.3333, 0.1763], ["N", 0.3333, 0.6667, 0.1763], ["N", 0.3333, 0.1667, 0.1763], ["N", 0.5, 0.5, 0.1763], ["N", 0.6667, 0.8333, 0.1763], ["N", 0.5, 0.0, 0.1763], ["N", 0.6667, 0.3333, 0.1763], ["N", 0.8333, 0.6667, 0.1763], ["N", 0.8333, 0.1667, 0.1763], ["Ga", 0.0, 0.5, 0.2173], ["Ga", 0.1667, 0.8333, 0.2173], ["Ga", 0.0, 0.0, 0.2173], ["Ga", 0.1667, 0.3333, 0.2173], ["Ga", 0.3333, 0.6667, 0.2173], ["Ga", 0.3333, 0.1667, 0.2173], ["Ga", 0.5, 0.5, 0.2173], ["Ga", 0.6667, 0.8333, 0.2173], ["Ga", 0.5, 0.0, 0.2173], ["Ga", 0.6667, 0.3333, 0.2173], ["Ga", 0.8333, 0.6667, 0.2173], ["Ga", 0.8333, 0.1667, 0.2173], ["N", 0.1667, 0.6667, 0.2307], ["N", 0.3333, 1.0, 0.2307], ["N", 0.1667, 0.1667, 0.2307], ["N", 0.3333, 0.5, 0.2307], ["N", 0.5, 0.8333, 0.2307], ["N", 0.5, 0.3333, 0.2307], ["N", 0.6667, 0.6667, 0.2307], ["N", 0.8333, 1.0, 0.2307], ["N", 0.6667, 0.1667, 0.2307], ["N", 0.8333, 0.5, 0.2307], ["N", 0.0, 0.8333, 0.2307], ["N", 1.0, 0.3333, 0.2307], ["H", 0.3333, 1.0, 0.252], ["H", 0.1667, 0.1667, 0.252], ["H", 0.3333, 0.5, 0.252], ["H", 0.5, 0.8333, 0.252], ["H", 0.6667, 0.6667, 0.252], ["H", 0.6667, 0.1667, 0.252], ["H", 0.8333, 0.5, 0.252], ["H", 0.0, 0.8333, 0.252], ["H", 1.0, 0.3333, 0.252], ["O", 0.4107, 0.1868, 0.6844], ["O", 0.5998, 0.7939, 0.67], ["O", 0.907, 0.1543, 0.6766], ["N", 0.7304, 0.7778, 0.729], ["O", 0.3763, 0.6495, 0.7112], ["Nd", 0.6224, 0.3103, 0.6615], ["O", 0.81, 0.5224, 0.8469], ["Sc", 0.1775, 0.4203, 0.8291], ["O", 0.8592, 0.6724, 0.7821], ["O", 0.253, 0.552, 0.795], ["O", 0.2776, 0.2828, 0.7683], ["O", 0.1811, 0.7021, 0.6678], ["O", 0.4436, 0.8743, 0.8382], ["Sc", 0.6978, 0.4367, 0.7754], ["O", 0.1917, 0.418, 0.6694], ["O", 0.371, 0.5146, 0.8455], ["Sc", 0.0177, 0.9027, 0.8855], ["Sc", 0.9784, 0.618, 0.6523], ["Sc", 0.6399, 0.1695, 0.9308], ["O", 0.3471, 0.9036, 0.7091], ["O", 0.6452, 0.3743, 0.7353], ["O", 0.9088, 0.9419, 0.8574], ["N", 0.7623, 0.6093, 0.9583], ["Nd", 0.3412, 0.1805, 0.7995], ["O", 0.6091, 0.0792, 0.7477], ["Nd", 0.9299, 0.9774, 0.707], ["O", 0.0761, 0.484, 0.8549], ["Sc", 0.2942, 0.7823, 0.9379], ["Nd", 0.2359, 0.3843, 0.9444], ["O", 0.4437, 0.2984, 0.8444], ["Nd", 0.6739, 0.9098, 0.8522], ["O", 0.6339, 0.13, 0.6865], ["O", 0.1074, 0.8294, 0.6259], ["N", 0.553, 0.5115, 0.786], ["O", 0.5651, 0.2467, 0.9026], ["N", 0.3636, 0.2715, 0.9629], ["Sc", 0.6741, 0.6644, 0.6502], ["Nd", 0.2743, 0.2657, 0.6602], ["O", 0.1044, 0.0516, 0.7367], ["O", 0.6053, 0.2627, 0.8025], ["O", 0.0719, 0.9879, 0.8033], ["Sc", 0.0, 0.327, 0.6511], ["N", 0.8666, 0.0996, 0.7414], ["Nd", 0.9461, 0.2634, 0.88], ["Sc", 0.5997, 0.8854, 0.9287], ["N", 0.2318, 0.0464, 0.8909], ["O", 0.0747, 0.7874, 0.8571], ["O", 0.7143, 0.329, 0.959], ["Sc", 0.0696, 0.2093, 0.7562], ["Sc", 0.2902, 0.2562, 0.8735], ["O", 0.1496, 0.6937, 0.9055], ["O", 0.1085, 0.2568, 0.6238], ["Nd", 0.2971, 0.9559, 0.6646], ["Sc", 0.9132, 0.083, 0.9382], ["Nd", 0.408, 0.6144, 0.888], ["O", 0.5004, 0.7701, 0.7658], ["O", 0.1487, 0.8181, 0.9594], ["Sc", 0.9892, 0.088, 0.8226], ["Sc", 0.0591, 0.4743, 0.7751], ["O", 0.8977, 0.697, 0.9039], ["O", 0.8511, 0.3773, 0.7694], ["Nd", 0.6537, 0.2931, 0.8521], ["N", 0.7522, 0.0804, 0.9157], ["N", 0.4814, 0.9846, 0.9533], ["N", 0.6294, 0.7406, 0.906], ["N", 0.2928, 0.619, 0.9572], ["O", 0.323, 0.9953, 0.7747], ["O", 0.7839, 0.865, 0.6219], ["O", 0.4813, 0.573, 0.6248], ["O", 0.3909, 0.2042, 0.6264], ["Nd", 0.5702, 0.8711, 0.7215], ["O", 0.9839, 0.9513, 0.9272], ["Nd", 0.9437, 0.5759, 0.9368], ["Sc", 0.5305, 0.5105, 0.8273], ["O", 0.8788, 0.4393, 0.6755], ["Nd", 0.3546, 0.8038, 0.792], ["Nd", 0.228, 0.0494, 0.9377], ["O", 0.0175, 0.2646, 0.7969], ["Nd", 0.8893, 0.7452, 0.8278], ["N", 0.1088, 0.4111, 0.7406], ["Nd", 0.0778, 0.8566, 0.7608], ["Nd", 0.3023, 0.8858, 0.8724], ["Nd", 0.1607, 0.6492, 0.7166], ["Nd", 0.3665, 0.514, 0.755], ["O", 0.7748, 0.5708, 0.6229], ["O", 0.1518, 0.6888, 0.7657], ["N", 0.1238, 0.2374, 0.8512], ["Nd", 0.3578, 0.6397, 0.6636], ["O", 0.4277, 0.8326, 0.9038], ["Sc", 0.9765, 0.8979, 0.6415], ["N", 0.3713, 0.407, 0.9068], ["O", 0.0299, 0.5041, 0.625], ["O", 0.4766, 0.9692, 0.6294], ["Sc", 0.7908, 0.7632, 0.9304], ["Nd", 0.6938, 0.0184, 0.6537], ["Nd", 0.5605, 0.4138, 0.9298], ["O", 0.0608, 0.2391, 0.9172], ["O", 0.7603, 0.1566, 0.8479], ["Nd", 0.4478, 0.1242, 0.7302], ["O", 0.6673, 0.7088, 0.8339], ["N", 0.0092, 0.1762, 0.9762], ["Nd", 0.7527, 0.1526, 0.787], ["N", 0.8763, 0.7488, 0.6679], ["O", 0.8145, 0.2088, 0.6241], ["O", 0.8837, 0.4221, 0.9005], ["O", 0.596, 0.4927, 0.674], ["O", 0.1221, 0.0352, 0.6666], ["Nd", 0.7676, 0.605, 0.7119], ["Sc", 0.9845, 0.5832, 0.8729], ["Nd", 0.8291, 0.2609, 0.7196], ["O", 0.7804, 0.9715, 0.8084], ["O", 0.7306, 0.8807, 0.9607], ["O", 0.0015, 0.7257, 0.7207], ["Nd", 0.705, 0.7694, 0.777]]}, "definitions": "The barrier for holes is the channel's valence edge less the insulator's, and that for electrons is the insulator's conduction edge less the channel's. By our own rule, the glass's valence edge passes over one filled level for every 20 anions, which in oxides usually puts it 0.2 to 0.7 eV under the highest, and with nitrogen can put it further. Its conduction edge passes over up to as many empty levels that are spread over fewer than ten atoms.", "run_times": ["r²SCAN and HSE06 on the channel's crystal in our DFT code (4 atoms): 11 s on 16 vCPUs (Intel Xeon).", "melt, quench and vibrations of the glass with PET-MAD, 6 runs (99 atoms): 1,910 to 2,175 s each on 4 vCPUs (AMD EPYC).", "r²SCAN relaxation of the glass in our DFT code, 6 runs (99 atoms): 373 to 821 s each on 16 vCPUs (Intel Xeon).", "levels of the glass in our DFT code, once with HSE06 and twice with dielectric-dependent PBE0, 6 runs (99 atoms): 440 to 670 s each on 16 vCPUs (Intel Xeon).", "melt and quench of the insulator on the channel with PET-MAD, 10 runs (282 atoms): 551 to 1,430 s each on 16 vCPUs (AMD EPYC, Intel Xeon).", "r²SCAN relaxation of the stack in our DFT code, 10 runs (372 atoms): 757 to 1,486 s each on 16 vCPUs (Intel Xeon)."]}